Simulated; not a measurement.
{"formula": "Ca3Ga3TaSi2O14", "space_group": "P321", "property": "electric field gradients and quadrupole couplings", "method": {"name": "r²SCAN", "program": "dft", "known_error": "In our tests on 74 crystals, 83 quadrupole couplings of various elements lay typically 10% from the measured ones, and within 25% four times in five, though small ones can be far off."}, "notes": ["The gradients are for atoms at rest. Vzz is the tensor's principal value of largest size. A coupling is the size of eQVzz/h, for the isotope's tabulated quadrupole moment Q (Stone, IAEA, INDC(NDS)-0833, 2021). A site's number counts its element's sites in the structure's order.", "Spin–orbit coupling is left out, which can move the gradients at and beside Ta. In our tests it moved some heavy elements' by next to nothing, and Bi's in Bi₂Se₃ by over half.", "The remaining notes are on the crystal's structure and ground state.", "In a wide-gap oxide of Ti, V, Nb, Ta, Mo or W, the gap in r²SCAN is typically 0 to 15% below the measured edge of absorption, by our tests."], "values": {"sites": {"Ca": {"Vzz_1e21_V_per_m2": -1.86, "asymmetry": 0.52, "isotope": "43Ca", "quadrupole_coupling_size_MHz": 1.84, "highest_NQR_line_MHz": 0.383}, "Ga": {"Vzz_1e21_V_per_m2": -5.02, "asymmetry": 0.12, "Vzz_axis": "at 27° to its shortest bond (to O)", "isotope": "69Ga", "quadrupole_coupling_size_MHz": 20.7, "highest_NQR_line_MHz": 10.4}, "Ta": {"Vzz_1e21_V_per_m2": -12.6, "asymmetry": 0.0, "isotope": "181Ta", "quadrupole_coupling_size_MHz": 966, "highest_NQR_line_MHz": 207}, "Si": {"Vzz_1e21_V_per_m2": -2.93, "asymmetry": 0.0}, "O1": {"Vzz_1e21_V_per_m2": 3.47, "asymmetry": 0.0, "isotope": "17O", "quadrupole_coupling_size_MHz": 2.15, "highest_NQR_line_MHz": 0.644}, "O2": {"Vzz_1e21_V_per_m2": 5.66, "asymmetry": 0.14, "isotope": "17O", "quadrupole_coupling_size_MHz": 3.5, "highest_NQR_line_MHz": 1.05}, "O3": {"Vzz_1e21_V_per_m2": 5.69, "asymmetry": 0.64, "isotope": "17O", "quadrupole_coupling_size_MHz": 3.52, "highest_NQR_line_MHz": 0.99}}}, "structure": {"cell": {"a": 8.105, "c": 4.978}, "sites": [["Ca", "3e", 0.4234, 0, 0], ["Ga", "3f", 0.7448, 0, 0.5], ["Ta", "1a", 0, 0, 0], ["Si", "2d", "1/3", "2/3", 0.5511], ["O", "2d", "1/3", "2/3", 0.2304], ["O", "6g", 0.0846, 0.2252, 0.2361], ["O", "6g", 0.1554, 0.679, 0.6903]], "relaxed_in": "r²SCAN", "starting_structure": "a measured one from the Crystallography Open Database"}, "ground_state": {"method": "r²SCAN", "program": "dft", "energy_above_hull_meV_per_atom": 4, "magnetic_order": "none"}, "notes_on_the_results": {"notes": ["By Löwdin's projections, Ga's p orbital along the axis of Vzz holds 0.44 electrons, and the two across it 0.42 each on average. These counts move charge from anions to cations, so they compare only between sites with like neighbours, and to about 0.03 electron. So small an imbalance says little about the gradient."]}, "run_times": {"this_property": ["r²SCAN single point with electric field gradients (23 atoms, 180 k-points): 27 s on 4 vCPUs (Intel Xeon).", "r²SCAN single point (23 atoms, 180 k-points): 51 s on 4 vCPUs (Intel Xeon).", "Together these used 5.2 vCPU-minutes."]}}